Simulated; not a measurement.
{"material": "NiSn with Pt on 3 of 10 Ni sites", "family": "alloyed compounds of solder joints and wire bonds", "design": {"compound": "NiSn", "pad_additive": "Pt", "pad_percent": 30, "solder_additive": "none", "solder_percent": 10}, "formula": "Ni7Pt3Sn10", "started_from": "a structure of the plain compound from a list of calculated crystals, which a learned potential may have relaxed", "space_group_of_that_start": "P6_3/mmc", "method": "r²SCAN, at 0 K, with the cell and atoms relaxed and without spin–orbit coupling", "check_against_measurements": {"summary": "For plain compounds the change of volume passed its check against diffraction, where differences between two missed by 1.6 percentage points (root mean square, 106 crystals), or 2.1 for those of Fe and Co (19). So did an additive's effect on it in alloys without Fe or Co, missing by 0.8 in 10 series. The heat was compared with calorimetry on 52 crystals, and on 11 additions, whose effects it missed by 3.7 kJ for each mole of atoms, against a bar of 2.5, and the energy above rivals is unchecked.", "properties": {"change of volume": {"bar": "missed, with an error in an additive's effect of 1.01 percentage points in alloys with Fe or Co, the only ones that missed, against a bar of 1 and 1.7 for predicting no change", "least_change_taken_as_resolved": "2.2 percentage points"}, "heat of reaction": {"bar": "missed, with an error in a change of 11 kJ for each mole of atoms, against a bar of 8 and 27 for predicting no change", "least_change_taken_as_resolved": "11.1 kJ/mol of atoms"}}}, "warnings": "The compound is in the lowest of the ordered structures that were tried, which isn't always the one that is known, and it may form only when hot or under pressure. Most measured compounds of Cu, Ni, Fe and Co give out more heat than is calculated, so a positive heat needn't mean that one doesn't form. The rivals are the elements and a list of binary compounds, calculated in the same way, with no solid solutions or ternary compounds. Phonons aren't tested.", "volume_change_on_forming_from_the_solid_elements_percent": -8.74, "heat_of_formation_kJ_per_mole_of_atoms": -38.48, "energy_above_its_rivals_kJ_per_mole_of_atoms": -0.68, "rivals_lowest_mixture_by_shares_of_the_atoms": {"NiSn": 0.7, "PtSn": 0.3}, "largest_move_of_an_atom_on_relaxing_angstrom": 0.12, "largest_strain_of_the_cells_shape_percent": 1.0, "passes_the_test_of_stability": true, "test_of_stability": "On relaxing, no atom moves by over 0.6 Å and the cell's shape strains by at most 12%. The crystal also lies at most 5 kJ for each mole of atoms above its rivals, or, if the compound without additives already lies above its own rivals, at most 5 kJ more than that.", "volume_cubic_angstrom_per_atom": 18.029, "density_g_per_cm3": 10.054, "structure_before_relaxing": {"cell_angstrom": [[6.5125, 0.0, 0.0], [0.0, 6.9882, 0.0], [-0.2636, -3.4941, 7.9178]], "symbols": ["Ni", "Ni", "Sn", "Sn", "Ni", "Ni", "Sn", "Sn", "Ni", "Pt", "Sn", "Sn", "Ni", "Pt", "Sn", "Sn", "Ni", "Pt", "Sn", "Sn"], "fractional_positions": [[0.4, 0.2, 0.4], [0.1, 0.3, 0.6], [0.05, 0.98333, 0.3], [0.75, 0.41667, 0.5], [0.2, 0.6, 0.2], [0.9, 0.7, 0.4], [0.85, 0.38333, 0.1], [0.55, 0.81667, 0.3], [0.0, 0.0, 0.0], [0.7, 0.1, 0.2], [0.65, 0.78333, 0.9], [0.35, 0.21667, 0.1], [0.6, 0.8, 0.6], [0.3, 0.9, 0.8], [0.25, 0.58333, 0.5], [0.95, 0.01667, 0.7], [0.8, 0.4, 0.8], [0.5, 0.5, 0.0], [0.45, 0.18333, 0.7], [0.15, 0.61667, 0.9]]}, "structure_after_relaxing": {"cell_angstrom": [[6.5426, 0.001, -0.047], [0.0011, 6.9521, 0.0013], [-0.3225, -3.4746, 7.9291]], "symbols": ["Ni", "Ni", "Sn", "Sn", "Ni", "Ni", "Sn", "Sn", "Ni", "Pt", "Sn", "Sn", "Ni", "Pt", "Sn", "Sn", "Ni", "Pt", "Sn", "Sn"], "fractional_positions": [[0.39483, 0.20348, 0.40449], [0.09984, 0.30007, 0.5998], [0.05761, 0.98094, 0.30504], [0.75325, 0.42447, 0.50592], [0.19508, 0.60545, 0.20525], [0.90016, 0.69993, 0.4002], [0.8618, 0.38703, 0.09884], [0.54604, 0.81724, 0.30968], [-0.0, -0.0, 0.0], [0.69979, 0.1003, 0.20128], [0.66369, 0.77918, 0.89013], [0.33631, 0.22082, 0.10987], [0.60517, 0.79652, 0.59551], [0.30021, 0.8997, 0.79872], [0.24675, 0.57553, 0.49408], [0.94239, 0.01906, 0.69496], [0.80492, 0.39455, 0.79475], [0.5, 0.5, 0.0], [0.45396, 0.18276, 0.69032], [0.1382, 0.61297, 0.90116]]}, "additives_sites": "One ordered arrangement, the lowest that the learned potential PET-MAD found on relaxing candidates. It also gave the starting volume.", "unused_percentage": "Where the design's additive is \"none\", nothing is added, and the percentage beside it has no effect.", "run_times": ["search of arrangements with the learned potential PET-MAD (20 atoms): 54 s on 16 vCPUs (Intel Xeon).", "r²SCAN relaxation of the cell, 2 runs (20 atoms): 379 to 509 s each on 16 vCPUs (AMD EPYC).", "r²SCAN bands in the DFT code (20 atoms): 108 s on 16 vCPUs (AMD EPYC)."]}